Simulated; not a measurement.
{"material": "amorphous SiO₂/largely crystalline HfO₂ with an oxide layer of 75% Li and 25% Pb", "family": "dipole layers between amorphous silica and largely crystalline hafnia", "design": {"dopant": "Li", "codopant": "Pb", "share": 25}, "added_cations_1e14_per_cm2": {"Li": 5.44, "Pb": 1.81}, "method": "Learned potentials made this structure. NEP89 quenched the two films, and PET-MAD relaxed them, and then, with every mass set to 25 u, melted the middle of the stack at 5000 K, held it at 3200 K for 4.5 ps, cooled it to 1400 K in 9 ps and then to 100 K, and relaxed it. r²SCAN at 500 eV (PAW, Γ point, dipole correction) then relaxed it for up to 12 steps, towards 0.12 eV/Å. Atoms tagged 0 stayed where the potentials put them, and those tagged 2 moved as one body. The undoped stacks' and crystalline oxides' values were calculated beforehand in the DFT code, with the same PAW files. A threshold shift is the vacuum step of a blank, which is the same stack with a layer of HfO₂, less this stack's.", "check_against_measurements": "This method missed its check: for six elements, differences between mean shifts were 0.32 V off, where 0.25 was allowed and predicting no change gives 0.44. That supports a large change's direction, and not its size. The other quantities are unchecked. No measured shift was compared for Li. No measured shift was compared for Pb.", "limits": "There is no silicon channel, gate metal or fixed charge, and the layer was put at the interface by hand. The potentials have no explicit long-range electrostatics. PET-MAD's energies favour large dipoles more than r²SCAN's do, so it probably exaggerates differences between layers. The slab's free faces can set its gap. The melt's height is fixed by an assumed volume for each oxide, which the added thickness mostly repeats.", "note": "This is one small glass. Its step scatters from glass to glass by 0.6 to 1.2 V, depending on the layer, so only the mean of many is a prediction. A state's shares are as the DFT code divides it among the atoms, and another division would give other shares.", "zero_of_the_shifts": "The blank only adds HfO₂ to HfO₂, which should shift nothing, yet its vacuum step lies 0.26 ± 0.05 V from that of the stack with no layer, for an unknown cause. So the zero of these shifts is unsure by about that much, and those from the blank were mostly more negative than the measured ones.", "threshold_shift_of_all_cells_V": {"mean": -0.996, "standard_error": 0.079, "cells": 126, "mean_from_the_stack_with_no_layer": -0.726}, "r2SCAN": {"vacuum_step_hafnia_less_silica_eV": -0.152, "slab_gap_eV": 4.122, "highest_filled_state_shares": {"O": 0.95, "Si": 0.0, "Hf": 0.05, "Li": 0.0, "Pb": 0.0}, "lowest_empty_state_shares": {"O": 0.41, "Si": 0.01, "Hf": 0.09, "Li": 0.04, "Pb": 0.45}, "threshold_shift_V": -1.078, "largest_force_left_eV_per_angstrom": 0.041, "dopants": {"Li": {"effective_coordination_number": 3.23, "oxygen_bond_angstrom": 1.947, "share_of_its_oxygens_on_Si": 0.28, "share_of_its_oxygens_on_Hf": 0.72}, "Pb": {"effective_coordination_number": 3.77, "oxygen_bond_angstrom": 2.383, "share_of_its_oxygens_on_Si": 0.17, "share_of_its_oxygens_on_Hf": 1.0}}, "Si_O_Si_bridges": 45, "oxygens_on_one_Si": 6, "O_O_bonds": 0}, "structure_from_the_learned_potentials": {"cell_angstrom": [10.5, 10.5, 28.0], "elements": "O Si O O Si Si O O O O O Si O Si O Si O O Si O O O O Si Si O Si O Si O Si O O O Si Si O O Si O O O Si O Si O Si Si Si O O O Si Si O O O Si O O O O O O O Si O O O O O O O O O Hf Hf O O O O O O O O Hf O O O O O O O Hf O O O O O O Hf Hf O O O O Hf O Hf Hf O O O Hf Hf O O O O Hf O O O Hf O Hf O O O Hf Hf Hf O Hf O Hf O Hf Hf Hf Hf O O Hf Li O O Li O Li O Pb Li Pb O Li Li", "tags": "1000001100100110001011011011110010101011100100010011000011100010000010102122111222221221122212122111122111111221111212211121222222222211112211111111111111111", "positions_angstrom": [[8.318, 9.471, 9.732], [5.124, 1.172, 6.315], [5.323, 3.706, 8.653], [8.865, 1.651, 6.018], [7.66, 2.62, 6.537], [10.136, 1.412, 6.988], [8.016, 0.962, 12.307], [3.262, 0.555, 10.557], [8.237, 4.099, 6.284], [4.528, 6.225, 8.659], [10.472, 8.476, 12.305], [8.641, 9.618, 8.145], [7.549, 8.554, 5.293], [1.918, 1.213, 11.306], [2.423, 2.66, 11.799], [0.167, 6.698, 8.679], [8.772, 8.165, 7.443], [3.753, 8.69, 9.12], [2.774, 9.895, 9.466], [9.89, 0.076, 7.866], [8.87, 2.57, 10.375], [5.564, 1.068, 13.287], [0.75, 8.021, 7.883], [9.63, 7.27, 11.62], [1.453, 9.057, 11.95], [2.434, 0.303, 8.179], [7.227, 8.706, 10.694], [8.071, 7.632, 11.568], [2.028, 4.082, 11.054], [3.251, 4.419, 10.058], [5.025, 7.752, 8.703], [9.002, 6.321, 5.474], [6.3, 1.866, 10.4], [10.246, 2.674, 8.016], [7.64, 2.287, 11.405], [6.013, 2.256, 8.85], [3.051, 5.717, 15.147], [3.163, 4.462, 7.255], [10.312, 2.623, 9.682], [1.725, 5.144, 12.255], [6.371, 9.606, 11.71], [3.552, 1.296, 5.935], [1.809, 5.321, 6.953], [1.54, 0.132, 12.468], [9.44, 5.14, 6.503], [1.423, 5.681, 8.506], [2.34, 0.419, 6.569], [0.377, 5.011, 13.206], [8.935, 7.883, 5.834], [7.305, 10.165, 7.42], [1.585, 9.18, 10.324], [7.21, 3.47, 12.346], [4.047, 4.688, 8.647], [1.264, 8.144, 6.334], [5.156, 1.198, 7.953], [0.493, 4.634, 6.233], [6.198, 7.886, 9.777], [6.776, 0.082, 13.002], [0.711, 1.365, 10.236], [9.471, 5.82, 7.98], [0.996, 1.225, 6.163], [10.416, 8.448, 5.43], [9.686, 5.912, 12.49], [2.024, 6.709, 6.087], [6.22, 2.295, 5.825], [6.49, 9.203, 6.372], [7.465, 2.416, 8.141], [5.609, 8.139, 7.227], [10.263, 7.028, 10.17], [2.268, 9.375, 6.046], [0.637, 3.902, 10.237], [5.518, 10.246, 5.637], [4.496, 5.107, 22.657], [0.333, 6.75, 16.979], [6.98, 10.356, 20.889], [8.455, 3.356, 22.276], [9.182, 5.876, 16.048], [5.72, 8.609, 19.128], [0.019, 3.745, 16.607], [1.73, 3.353, 20.89], [4.498, 8.605, 22.654], [6.977, 3.357, 20.894], [9.703, 3.365, 20.689], [4.498, 1.606, 22.654], [2.552, 8.132, 12.635], [5.865, 5.107, 21.184], [4.456, 10.358, 20.697], [5.842, 1.506, 19.039], [8.539, 1.877, 18.261], [1.73, 6.853, 20.893], [2.056, 1.601, 22.704], [9.75, 1.608, 22.642], [0.406, 1.758, 19.045], [0.617, 5.104, 21.176], [8.363, 4.555, 14.868], [7.31, 8.607, 22.705], [2.055, 5.101, 22.706], [2.263, 8.692, 15.592], [2.911, 3.8, 17.491], [8.17, 7.493, 15.664], [1.566, 8.321, 17.543], [0.62, 8.602, 21.173], [4.452, 6.858, 20.698], [3.261, 8.858, 18.443], [3.42, 1.377, 18.153], [0.235, 1.236, 14.997], [7.058, 1.371, 17.043], [7.332, 9.723, 14.262], [4.579, 6.992, 18.558], [0.62, 1.602, 21.173], [7.311, 1.605, 22.704], [5.72, 7.003, 16.95], [0.844, 10.242, 17.155], [9.86, 0.072, 18.492], [6.449, 8.527, 15.853], [2.056, 8.604, 22.704], [0.474, 5.588, 14.717], [6.979, 6.856, 20.894], [1.733, 10.354, 20.887], [9.588, 2.844, 14.963], [5.714, 10.255, 16.835], [5.35, 5.087, 18.961], [9.749, 5.108, 22.65], [9.667, 3.615, 18.564], [9.75, 8.605, 22.645], [8.456, 6.854, 22.277], [4.45, 3.362, 20.699], [9.703, 6.857, 20.688], [7.308, 5.106, 22.707], [3.201, 3.352, 22.283], [8.456, 10.355, 22.274], [5.868, 1.606, 21.182], [9.706, 10.357, 20.688], [3.203, 10.352, 22.28], [8.482, 5.113, 17.801], [4.584, 3.165, 18.421], [7.887, 1.861, 15.302], [3.268, 7.508, 14.399], [3.202, 6.852, 22.283], [5.868, 8.607, 21.182], [4.604, 10.336, 18.606], [5.921, 3.086, 16.973], [0.527, 4.95, 19.067], [1.817, 5.193, 16.607], [6.489, 2.643, 13.968], [10.373, 3.488, 13.22], [2.763, 6.554, 17.756], [8.018, 4.906, 13.038], [8.442, 10.086, 17.094], [6.566, 5.048, 17.4], [5.084, 8.129, 14.508], [9.568, 9.674, 15.047], [1.929, 2.4, 18.334], [2.286, 0.681, 15.627], [0.22, 8.677, 19.033], [4.832, 1.212, 11.59], [9.953, 6.642, 18.861]]}, "structure_after_r2SCAN": {"cell_angstrom": [10.5, 10.5, 28.0], "elements": "O Si O O Si Si O O O O O Si O Si O Si O O Si O O O O Si Si O Si O Si O Si O O O Si Si O O Si O O O Si O Si O Si Si Si O O O Si Si O O O Si O O O O O O O Si O O O O O O O O O Hf Hf O O O O O O O O Hf O O O O O O O Hf O O O O O O Hf Hf O O O O Hf O Hf Hf O O O Hf Hf O O O O Hf O O O Hf O Hf O O O Hf Hf Hf O Hf O Hf O Hf Hf Hf Hf O O Hf Li O O Li O Li O Pb Li Pb O Li Li", "tags": "1000001100100110001011011011110010101011100100010011000011100010000010102122111222221221122212122111122111111221111212211121222222222211112211111111111111111", "positions_angstrom": [[8.324, 9.479, 9.726], [5.124, 1.172, 6.315], [5.323, 3.706, 8.653], [8.865, 1.651, 6.018], [7.66, 2.62, 6.537], [10.136, 1.412, 6.988], [8.074, 1.024, 12.235], [3.258, 0.566, 10.548], [8.237, 4.099, 6.284], [4.528, 6.225, 8.659], [10.49, 8.495, 12.288], [8.641, 9.618, 8.145], [7.549, 8.554, 5.293], [1.91, 1.231, 11.297], [2.414, 2.676, 11.79], [0.167, 6.698, 8.679], [8.772, 8.165, 7.443], [3.753, 8.69, 9.12], [2.775, 9.898, 9.468], [9.89, 0.076, 7.866], [8.864, 2.658, 10.34], [5.645, 1.122, 13.269], [0.75, 8.021, 7.883], [9.632, 7.303, 11.608], [1.469, 9.076, 11.93], [2.434, 0.303, 8.179], [7.23, 8.73, 10.693], [8.07, 7.654, 11.566], [2.038, 4.096, 11.039], [3.261, 4.403, 10.04], [5.025, 7.752, 8.703], [9.002, 6.321, 5.474], [6.306, 1.89, 10.396], [10.246, 2.674, 8.016], [7.651, 2.354, 11.382], [6.013, 2.256, 8.85], [3.178, 5.842, 15.071], [3.163, 4.462, 7.255], [10.314, 2.648, 9.68], [1.767, 5.21, 12.187], [6.404, 9.673, 11.686], [3.552, 1.296, 5.935], [1.809, 5.321, 6.953], [1.544, 0.146, 12.453], [9.44, 5.14, 6.503], [1.423, 5.681, 8.506], [2.34, 0.419, 6.569], [0.436, 5.08, 13.158], [8.935, 7.883, 5.834], [7.305, 10.165, 7.42], [1.57, 9.199, 10.301], [7.217, 3.539, 12.316], [4.047, 4.688, 8.647], [1.264, 8.144, 6.334], [5.156, 1.198, 7.953], [0.493, 4.634, 6.233], [6.191, 7.911, 9.781], [6.864, 0.148, 12.97], [0.696, 1.382, 10.233], [9.471, 5.82, 7.98], [0.996, 1.225, 6.163], [10.416, 8.448, 5.43], [9.712, 5.935, 12.446], [2.024, 6.709, 6.087], [6.22, 2.295, 5.825], [6.49, 9.203, 6.372], [7.465, 2.416, 8.141], [5.609, 8.139, 7.227], [10.243, 7.06, 10.148], [2.268, 9.375, 6.046], [0.654, 3.922, 10.21], [5.518, 10.246, 5.637], [4.679, 5.248, 22.551], [0.486, 6.893, 16.884], [7.163, 10.497, 20.783], [8.638, 3.497, 22.17], [9.334, 6.011, 15.976], [5.903, 8.745, 19.013], [0.181, 3.874, 16.523], [1.913, 3.494, 20.784], [4.681, 8.746, 22.548], [7.16, 3.498, 20.788], [9.886, 3.506, 20.583], [4.681, 1.747, 22.548], [2.606, 8.179, 12.576], [6.048, 5.248, 21.078], [4.638, 10.499, 20.591], [6.019, 1.636, 18.922], [8.726, 2.025, 18.127], [1.913, 6.994, 20.787], [2.239, 1.742, 22.598], [9.933, 1.749, 22.536], [0.588, 1.888, 18.933], [0.8, 5.244, 21.07], [8.488, 4.676, 14.817], [7.493, 8.748, 22.599], [2.238, 5.242, 22.6], [2.46, 8.822, 15.518], [3.086, 3.932, 17.405], [8.322, 7.62, 15.589], [1.738, 8.44, 17.458], [0.803, 8.743, 21.067], [4.635, 6.999, 20.592], [3.433, 8.982, 18.354], [3.592, 1.504, 18.026], [0.339, 1.355, 14.954], [7.209, 1.487, 16.97], [7.481, 9.795, 14.188], [4.743, 7.126, 18.464], [0.803, 1.743, 21.067], [7.494, 1.746, 22.598], [5.853, 7.113, 16.838], [0.99, 10.352, 17.042], [10.036, 0.21, 18.403], [6.586, 8.639, 15.772], [2.239, 8.745, 22.598], [0.586, 5.706, 14.633], [7.162, 6.997, 20.788], [1.916, 10.494, 20.782], [9.692, 2.953, 14.936], [5.868, 10.374, 16.731], [5.527, 5.22, 18.854], [9.932, 5.249, 22.544], [9.844, 3.754, 18.477], [9.933, 8.746, 22.539], [8.639, 6.995, 22.171], [4.633, 3.502, 20.593], [9.886, 6.998, 20.582], [7.491, 5.247, 22.601], [3.384, 3.493, 22.177], [8.639, 10.495, 22.168], [6.05, 1.746, 21.076], [9.889, 10.498, 20.582], [3.386, 10.493, 22.174], [8.654, 5.255, 17.731], [4.768, 3.308, 18.314], [7.99, 1.96, 15.202], [3.42, 7.618, 14.326], [3.385, 6.993, 22.177], [6.051, 8.747, 21.076], [4.767, 10.459, 18.506], [6.087, 3.221, 16.86], [0.721, 5.086, 18.947], [1.968, 5.315, 16.554], [6.545, 2.713, 13.973], [10.466, 3.549, 13.176], [2.923, 6.68, 17.676], [8.017, 4.986, 13.028], [8.598, 10.214, 17.016], [6.721, 5.194, 17.286], [5.24, 8.23, 14.402], [9.728, 9.767, 15.002], [2.126, 2.556, 18.279], [2.423, 0.833, 15.571], [0.401, 8.818, 18.935], [4.865, 1.149, 11.59], [10.107, 6.781, 18.759]]}, "run_times": ["melt and quench of 2 cells with the learned potential PET-MAD, 64 runs (157 atoms): 3,296 to 5,521 s each on 4 vCPUs (AMD EPYC, Intel Xeon).", "r²SCAN relaxation, 126 runs (157 atoms): 100 to 691 s each on 16 vCPUs (AMD EPYC, Intel Xeon).", "HSE06 single point, 4 runs (157 atoms): 333 to 671 s each on 16 vCPUs (AMD EPYC, Intel Xeon)."]}